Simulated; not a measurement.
{"formula": "Ag3Sn", "space_group": "Pmmn", "property": "electric field gradients and quadrupole couplings", "method": {"name": "r²SCAN", "program": "dft", "known_error": "In our tests on 74 crystals, 83 quadrupole couplings of various elements lay typically 10% from the measured ones, and within 25% four times in five, though small ones can be far off."}, "notes": ["The gradients are for atoms at rest. Vzz is the tensor's principal value of largest size. A site's number counts its element's sites in the structure's order.", "Spin–orbit coupling is left out, which can move the gradients at and beside Sn. In our tests it moved some heavy elements' by next to nothing, and Bi's in Bi₂Se₃ by over half.", "The remaining notes are on the crystal's structure and ground state.", "r²SCAN puts grey tin, the reference for Sn, about 0.1 eV per atom too far below white tin, the metal (against the real difference in Mehl et al., arXiv:2010.07168). So a metal's formation energy can be about 0.1 eV too high for each Sn atom, as our fit to measured intermetallics also finds, with a wide scatter. That changes its energy above the hull only where elemental Sn is a competing phase."], "caution": "Some of these results are doubtful; see the notes after them.", "structure": {"origin_choice": 2, "cell": {"a": 4.802, "b": 6.005, "c": 5.22}, "sites": [["Ag", "2a", 0.25, 0.25, 0.1736], ["Ag", "4e", 0.25, 0.0004, 0.6623], ["Sn", "2b", 0.25, 0.75, 0.1676]], "relaxed_in": "r²SCAN", "starting_structure": "a measured one from the Crystallography Open Database"}, "values": {"sites": {"Ag1": {"Vzz_1e21_V_per_m2": -0.45, "asymmetry": 0.68, "Vzz_axis": "along b (towards a neighbouring Sn)"}, "Ag2": {"Vzz_1e21_V_per_m2": 0.95, "asymmetry": 0.12, "Vzz_axis": "at 65° to its shortest bond (to Ag)"}, "Sn": {"Vzz_1e21_V_per_m2": 0.99, "asymmetry": 0.28}}}, "ground_state": {"method": "r²SCAN", "program": "dft", "energy_above_hull_meV_per_atom": 19, "magnetic_order": "none"}, "notes_on_the_results": {"notes": ["At Ag1, a coarser mesh of k-points changes the gradient by 11%.", "By Löwdin's projections, Ag1's d orbitals hold 9.84 electrons, and dxy + dx²−y² − (dxz + dyz)/2 − dz² is +0.01, with z along the axis of Vzz; Ag2's d orbitals hold 9.84 electrons, and dxy + dx²−y² − (dxz + dyz)/2 − dz² is +0.01, with z along the axis of Vzz. These counts move charge from anions to cations, so they compare only between sites with like neighbours, and to about 0.03 electron. A positive imbalance makes Vzz more positive, but uneven p orbitals, which aren't counted, often outweigh it.", "At Sn, a coarser mesh of k-points may change the gradient by up to a quarter, or by 0.04 × 10²¹ V/m² where it is small."]}, "run_times": {"this_property": ["r²SCAN single point with electric field gradients, 2 runs (8 atoms): 14 s (1,260 k-points) and 28 s (2,640 k-points) on 16 vCPUs (Intel Xeon).", "r²SCAN single point (8 atoms, 560 k-points): 23 s on 4 vCPUs (AMD EPYC).", "Together these used 13 vCPU-minutes."]}}